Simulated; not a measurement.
{"formula": "Co2MnSn", "space_group": "Fm-3m", "property": "phonon-limited electrical resistivity", "method": {"name": "Harmonic phonons and their coupling to each spin's electrons by linear response in PBEsol, without spin–orbit coupling, and then the Boltzmann equation with the spins held in the ground state's order, whose result our own script scales to the converged plasma energies", "program": "dft", "known_error": "It leaves out magnons and disorder of the spins, and in our tests it gave 0.24 to 0.79 times the measured resistivities of seven magnets that are ordered at 300 K, and Fe's current a polarisation of 21%, against 77% measured in a film (arXiv:2412.20531)."}, "notes": ["The mesh of phonons stands for a supercell 13 Å wide.", "The current is shared between the spins by Ziman's formula, as if only phonons scattered, and no collision flipped a spin.", "Magnons and disorder of the spins are left out. They add to the resistivity and mix the two spins' currents, the more so the nearer the ordering temperature is, which isn't calculated here.", "A magnet's phonons are interpolated plainly, with no correction from the mesh for the Fermi surface, which can put λ a fifth or more off.", "These numbers are for spins that are held in order, which can itself make directions differ. If the real crystal orders only below 300 K, or not at all, then at 300 K its current isn't polarised, and any disordered moments may scatter more than the phonons do.", "It's in PBEsol since the DFT code's linear response in r²SCAN doesn't take magnets.", "The remaining notes are on the crystal's structure and ground state.", "A non-collinear magnetic order, of which none was calculated, may be lower.", "r²SCAN can give a metal moments that are too large, or that the real one lacks, and can choose the wrong order."], "caution": "Some of these results are doubtful; see the notes after them.", "structure": {"cell": {"a": 5.951}, "sites": [["Co", "8c", 0.25, 0.25, 0.25], ["Mn", "4a", 0, 0, 0], ["Sn", "4b", 0.5, 0.5, 0.5]], "relaxed_in": "r²SCAN", "starting_structure": "a measured one from the Crystallography Open Database"}, "values": {"resistivity_300K_microohm_cm": 8.1, "current_weighted_mean_free_path_300K_nm": null, "currents_spin_polarisation_towards_the_majority_percent": 75, "carriers_by_spin": {"majority": {"plasma_energy_eV": 4.6, "states_at_fermi_level_per_eV_per_atom": 0.29, "electron_phonon_coupling_lambda": 0.17, "transport_electron_phonon_coupling": 0.18}, "minority": {"plasma_energy_eV": 0.5, "states_at_fermi_level_per_eV_per_atom": 0.025, "electron_phonon_coupling_lambda": 0.016, "transport_electron_phonon_coupling": 0.016}}}, "ground_state": {"method": "r²SCAN", "program": "dft", "energy_above_hull_meV_per_atom": 0, "magnetic_order": "ferromagnetic"}, "notes_on_the_results": {"notes": ["The values aren't for the structure given, but for the one to which it relaxes again in PBEsol, where its volume is 2.5% smaller. The moments within its atoms' spheres are 8% smaller than the ground state's, and its net moment is 5.02 μB per formula unit, against the ground state's 5.20.", "The mean free path, weighted by the current, comes out at 22.1 nm.", "One spin has only small pockets, whose carriers have few states of that spin to scatter to. By Ziman's formula they carry 13% of the current and give 39% of the mean free path, and the other spin's own path is 14.7 nm. Such pockets depend much on the functional, and collisions that flip a spin would shorten their carriers' paths most. So the mean free path isn't among the values.", "Any mean free path isn't scaled to the converged plasma energies, and its convergence wasn't checked. With an eighth of the points on the mesh for the Fermi surface, the resistivity differs by under 1%. For any spin that carries much of the current, the full mesh's density of states is within 3% of the converged one. The phonons' own mesh wasn't refined. The phonons were calculated directly at none of the wavevectors that would double the primitive cell, so an instability there could be missed."]}, "run_times": {"this_property": ["PBEsol single point (4 atoms, 6×6×6 k-mesh, spin-polarised): 5 s on 4 vCPUs (AMD EPYC).", "PBEsol relaxation, 2 runs (4 atoms, spin-polarised): 6 s (9×9×9 k-mesh, 5 steps) and 17 s (16×16×16 k-mesh, 4 steps) on 4 vCPUs (AMD EPYC).", "PBEsol DFPT electron–phonon coupling with its ground state and Boltzmann resistivity (4 atoms, 9×9×9 k-mesh, 3×3×3 q-mesh, 24×24×24 fine k- and q-mesh, spin-polarised): 6.0 min on 16 vCPUs (AMD EPYC).", "Together these used 98 vCPU-minutes."]}}